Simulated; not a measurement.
{"formula": "Cu2GeS3", "space_group": "Imm2", "property": "point defect", "of": {"defect": "Mg on Cu's site"}, "method": {"name": "r²SCAN supercell at one k-point, searched from several starting structures in PBEsol, corrected for its size, and set against HSE06's band edges", "program": "VASP 6.6.1, with our DFT code for the band edges and the permittivity, and pydefect 0.10.1 for the correction", "known_error": "Twenty donors' levels were 0.15 eV from measured ones on average, but the seven deeper than 0.1 eV were 0.4 off and the worst 1.4; formation energies were 0.5 eV off for Schottky and Frenkel pairs, nearly all in halides, and a like calculation of neutral oxygen vacancies was 0.8 eV off; those tests had no host whose gap r²SCAN closes."}, "notes": ["Charges from +1 to −1 were calculated, in a supercell of 54 atoms whose images lie 11.1 Å apart. There, at one mean-value k-point, away from Γ, VASP relaxed eleven defect structures with PBEsol, and then, with r²SCAN, the best at each charge that the defect held. A relaxation stops, often at its first step in the second functional, once it is predicted to gain under 4 meV more in the first or 8 meV in the second, and that gain is counted. One that runs out of steps may have up to 50 meV left. The size correction (after Kumagai and Oba) uses a static permittivity of 9.1 to 12.6 by axis, from our DFT code's perturbation theory with r²SCAN. That functional gives this crystal next to no gap, so the permittivity is a rough one, from a coarse k-mesh that avoids the points of high symmetry, and with the response to a field in HSE06.", "Only the nearest neighbours are listed, so longer bonds may be left out.", "The remaining notes are on the crystal's structure and ground state.", "r²SCAN puts Cu's and Ag's filled d levels too high, so such a compound's gap is typically 0.6 to 1.1 eV too narrow, and can close."], "caution": "Some of these results are doubtful; see the notes after them.", "values": {"host_band_gap_eV": 0.65, "stable_charges": [1, 0], "further_charges_may_be_stable": true, "transition_levels": [{"charges": "+1/0", "above_valence_band_eV": null, "below_conduction_band_eV": null}], "formation_energy_with_fermi_level_at_valence_band_top_eV": {"+1": 0.39, "0": null}, "formation_energy_with_fermi_level_in_mid_gap_eV": 0.71, "growth_for_these_energies": {"favours_the_defect": "most", "chemical_potentials_from_elements_at_0_K_eV": {"Mg": -2.88, "Cu": -0.35}, "in_equilibrium_with": ["the phases into which the crystal would decompose, in its place", "elemental Ge", "solid GeS₂ from the Materials Project", "solid Cu₅Ge₂S₇ (structure by analogy)", "solid Mg₂GeS₄ from the Materials Project"]}}, "structure": {"cell": {"a": 3.748, "b": 11.105, "c": 5.277}, "sites": [["Cu", "4d", 0, 0.3334, 0], ["Ge", "2a", 0, 0, 0.0304], ["S", "2b", 0, 0.5, 0.2591], ["S", "4d", 0, 0.1678, 0.2562]], "relaxed_in": "r²SCAN", "starting_structure": "a calculated one from the Materials Project"}, "ground_state": {"method": "r²SCAN", "program": "our DFT code", "energy_above_hull_meV_per_atom": 11, "magnetic_order": "none"}, "notes_on_the_results": {"notes": ["Aligned by the mean electrostatic potential, HSE06's valence-band top lies 0.62 eV below r²SCAN's, and its conduction-band bottom 0.04 eV above r²SCAN's, whose bands overlap by 0.02 eV with the supercell's settings. Since its bands meet or nearly do, r²SCAN's edges needn't be the same states as HSE06's, so whatever rests on them is rough. Unless it is said below, a deep level stays put while those edges move, so its depth changes by that edge's shift.", "The level (+1/0) isn't settled: at a charge of 0, the search for a trapped electron found only one that has at most a quarter of its orbital on any one atom, and whose depth this method can't give. It isn't known whether the defect can turn negative.", "At a charge of +1, it has 4 S at 2.38 to 2.43 Å, where Cu had 4 S at 2.27 to 2.30 Å.", "These energies put the crystal 11 meV per atom above its competing phases of other formulas, which is within the functional's error, so it is taken as level with them, which narrows the chemical potentials' range or fixes them.", "At a charge of −1 the extra electrons spread widely from each of the search's usual starting structures that settled in PBEsol, whose conduction band lies too low. So four distorted starting structures were relaxed again at a k-point where that band lies 0.58 eV higher. None gave a settled structure with those electrons localised in the gap. A DX centre isn't ruled out.", "These further numbers aren't settled. At a charge of 0 the search for a trapped electron found one that is bound by 0.03 eV, but only 20% of it lies on its leading atom. The distortion that traps the electron costs 0.27 eV, so that its light would peak at 0.34 eV.", "These numbers aren't settled, and are only for information. With the Fermi level at the valence-band top, the formation energy came out at 1.01 eV or less at a charge of 0. A bound isn't a run's energy, but that of the next charge with a weakly bound carrier added.", "With the Fermi level at the valence-band top, the formation energy is 2.38 eV at a charge of −1. By these runs that charge is never stable, and in a larger cell the defect may not keep it.", "Another form of this crystal is 2 meV per atom lower, so this one may be unstable to a distortion that this supercell can't hold."]}, "run_times": {"this_property": ["Our DFT code, r²SCAN single point (6 atoms, 72 k-points): 6 s on 4 vCPUs (AMD EPYC).", "Our DFT code, HSE06 single point with band energies, 2 runs (6 atoms, 135 k-points): 45 s (bands at 2 k-points) and 61 s (bands at 4 k-points) on 16 vCPUs (AMD EPYC).", "Our DFT code, HSE06 single point (6 atoms, 135 k-points): 24 s on 16 vCPUs (AMD EPYC).", "Our DFT code, r²SCAN single point with band energies (6 atoms, 243 k-points, bands at 4 k-points): 8 s on 4 vCPUs (AMD EPYC).", "Our DFT code, r²SCAN DFPT permittivity and Born charges with their ground state, stopped by an error (6 atoms, 72 k-points): 63 s on 16 vCPUs (AMD EPYC).", "Our DFT code, HSE06 DFPT permittivity and Born charges with their ground state (6 atoms, 72 k-points): 11 min on 16 vCPUs (AMD EPYC).", "Our DFT code, r²SCAN DFPT Γ-point phonons with their ground state (6 atoms, 72 k-points): 5.8 min on 4 vCPUs (AMD EPYC).", "pydefect, finite-size charge corrections, 13 runs: 2 to 3 s each on 4 vCPUs, summing to 28 s.", "Its runs, timed or not, include those on the perfect crystal, and any on an element, but not those behind its hull of competing phases."]}}